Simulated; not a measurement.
{"formula": "LaCo2Sb2", "space_group": "I4/mmm", "property": "Bader charges", "method": {"name": "r²SCAN, with Bader's analysis of the density", "program": "our DFT code", "known_error": "In our tests on over 100 crystals, our DFT code's and VASP's mean charges of an element differed by 0.01 e in the median, and by about 0.3 e at most, in perchlorates, where our DFT code's match a calculation with all the electrons."}, "notes": ["A Bader charge is not an oxidation state: in a salt it's usually smaller, and in an alloy it also counts how the atoms share the space.", "Our own script averages the atoms' charges, and gives any maximum of the density on a bond between two like atoms of a non-metal or metalloid to those atoms.", "Electrons between the atoms, as in an electride, count as an atom's unless the density has a maximum there.", "The values leave out spin–orbit coupling.", "The remaining notes are on the crystal's structure and ground state.", "r²SCAN puts the magnetic metals Cr, Fe and Co too low in energy beside many of their compounds, so one that has been made can seem unstable, most of all where that element is among its competing phases.", "r²SCAN can give a metal moments that are too large, or that the real one lacks, and can choose the wrong order."], "caution": "The crystal's structure or ground state is in some doubt; see the notes after the results.", "structure": {"cell": {"a": 4.382, "c": 10.703}, "sites": [["La", "2a", 0, 0, 0], ["Co", "4d", 0, 0.5, 0.25], ["Sb", "4e", 0, 0, 0.3612]], "relaxed_in": "r²SCAN", "starting_structure": "a guess, made by putting other elements into a known structure and scaling its cell"}, "values": {"mean_charges_e": {"La": 1.52, "Co": -0.23, "Sb": -0.53}, "mean_basin_volumes_Å3": {"La": 22.8, "Co": 14.9, "Sb": 25.1}}, "ground_state": {"method": "r²SCAN", "program": "our DFT code", "energy_above_hull_meV_per_atom": 160, "magnetic_order": "antiferromagnetic"}, "notes_on_the_results": {"notes": ["The remaining notes are on the crystal's structure and ground state.", "Another structure of this formula, one from OQMD in space group P4/nmm, lies 8 meV per atom below the crystal."]}, "run_times": {"this_property": ["Our DFT code, r²SCAN single point with Bader charges (20 atoms, 256 k-points, spin-polarised): 50 s on 16 vCPUs (Intel Xeon)."]}}